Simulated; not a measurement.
{"formula": "Ag2Ta2O7", "space_group": "Fd-3m", "property": "band gap", "method": {"name": "HSE06, without phonons or spin–orbit coupling", "program": "dft", "known_error": "In our tests HSE06 and r²SCAN disagreed on which magnets are half-metals, as on Co₂MnSi and Co₂FeSi, and we have no test of one spin's gap against measurement."}, "notes": ["HSE06 exaggerates a metal's splitting of the spins, and can make a half-metal of one that really has no such gap, or no moments.", "The calculation keeps the crystal's symmetry, so it could miss a gap that needs orbitals or charges to order, or atoms to pair.", "The remaining notes are on the crystal's structure and ground state.", "Without a U, r²SCAN can turn an insulating oxide or halide with moments into a metal.", "r²SCAN can give a metal moments that are too large, or that the real one lacks, and can choose the wrong order."], "caution": "The crystal's structure or ground state is in some doubt; see the notes after the results.", "structure": {"origin_choice": 2, "cell": {"a": 10.397}, "sites": [["Ag", "16c", 0, 0, 0], ["Ta", "16d", 0.5, 0.5, 0.5], ["O", "8a", 0.125, 0.125, 0.125], ["O", "48f", 0.4327, 0.125, 0.125]], "relaxed_in": "r²SCAN", "starting_structure": "a calculated one from the Alexandria database"}, "values": {"band_gap_eV": 0.0, "gap_of_one_spin_eV": 4.34, "sizes_of_the_largest_moments_within_atomic_spheres_μB": {"O": 0.78, "Ag": 0.48}}, "ground_state": {"method": "r²SCAN", "program": "dft", "energy_above_hull_meV_per_atom": 72, "band_gap_eV": 0.0, "band_gap_with_spin_orbit_eV": 0.0, "magnetic_order": "ferromagnetic", "kind_of_order_is_decided_in_this_method": false}, "notes_on_the_results": {"notes": ["It is a half-metal in HSE06: the majority spin has a gap of 4.34 eV, with the Fermi level about 0.2 eV above the gap's lower edge.", "In r²SCAN it is a half-metal too.", "The remaining notes are on the crystal's structure and ground state.", "The magnetic order is undecided, since the lowest states are too close to rank with confidence."]}, "run_times": {"this_property": ["HSE06 single point with band energies (22 atoms, 4×4×4 k-mesh, bands at 4 k-points, spin-polarised): 2.2 min on 16 vCPUs (Intel Xeon).", "HSE06 single point with band energies (22 atoms, 4×4×4 k-mesh, bands at 4 k-points, spin-polarised): 1.8 min on 32 vCPUs (Intel Xeon).", "PBEsol+U single point, 2 runs (22 atoms, 2×2×2 k-mesh, spin-polarised): 9 to 10 s each on 4 vCPUs (Intel Xeon).", "PBEsol+U search for the lowest filling of the orbitals (22 atoms, 2×2×2 k-mesh, spin-polarised, light settings): 11 s on 4 vCPUs (Intel Xeon).", "Together these used 93 vCPU-minutes."]}}